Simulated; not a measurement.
{"material": "Ba on c-BN(110)", "family": "contacts to nitride semiconductors", "design": {"semiconductor": "c-BN", "face": "(110)", "contact": "Ba"}, "name": "Ba on c-BN(110)", "semiconductor": "c-BN", "semiconductor_face": "(110)", "contact": "Ba", "contact_structure": "bcc", "contact_space_group": "Im-3m", "spin": "none, so any magnetic order is left out", "terminating_element": null, "segregated_element": null, "method": "Periodic cells of alternating semiconductor and contact, each with two interfaces and its own orientation of the contact, which takes the strain. The learned potential PET-MAD chose each cell's endings and arrangement. Our DFT code then relaxed all but the semiconductor's middle in r²SCAN (PAW, 480 eV). A barrier joins r²SCAN's Fermi level to the bulk's HSE06 band edges through the electrostatic potential in that middle, with spin–orbit coupling in the valence edge. It and the interface energy are means of the cell's two interfaces. The interface energy is against the bulk semiconductor and the strained contact, whose strain energy is the learned potential's, at the chemical potentials given, which are in the middle of any range that is left free, and against the pure element for any added atoms. That with no reservoir has each cell at the potentials that favour it least, of those that the two crystals allow. A relaxation has settled once its forces are under 0.12 eV/Å and the next step promises under 0.03 eV, or once they are under 0.35 eV/Å and two steps have gained under 0.03 eV.", "check_against_measurements": {"summary": "This method failed its comparison with measurements on such contacts. Against published electron barriers of 13 contacts on GaN and AlN, it was 1.16 eV off (root mean square), though studies of n-type and p-type layers differ by more than that among themselves. Within one study, the difference between two contacts was 1.00 eV off, which is worse than the 0.42 eV of predicting none. AlGaN₂, BN, most compounds and interface energies are unchecked. That comparison came before the search was made to favour stoichiometric faces, and a rerun of most of its cases was still worse than predicting none. The calculated gaps of GaN and AlN are 3.15 and 5.61 eV, against a measured 3.43 (Liu et al., MRS Proceedings) and 6.02 (Physical Review B 82, 075208, 2010). So these values are this method's, and aren't known to be a real contact's.", "properties": {}}, "notes": ["every interface is clean and at 0 K; the search lets the outer 3 to 4 Å of each crystal mix, which for a reactive metal can take up most or all of the contact, as that may be only 11 Å thick", "the search is short and can miss the lowest arrangement, and the barriers have no image lowering or band bending", "the k-mesh is shifted to leave out the zone's centre, so states at a band's very edge aren't sampled; a negative barrier means that the Fermi level lies in the band, and its size is rough", "VASP supplied the band edges' small steps from the k-mesh to the true extrema, and the spin–orbit shift", "in choosing the cells, any more or less N than a stoichiometric face has was priced at whichever end of the semiconductor's range of chemical potentials favours it least"], "caution": "Some of these results are doubtful; see the notes after them.", "electron_barrier_eV": 1.66, "hole_barrier_eV": 4.12, "hse06_band_gap_eV": 5.78, "interface_energy_J_per_m2": 2.52, "interface_energy_with_no_reservoir_J_per_m2": 2.52, "values_are": "means over the cells", "cells_without_a_result": 0, "barrier_standard_error_eV": 0.19, "barrier_standard_error_is": "from the 0.27 eV by which such a contact's cells usually scatter", "chemical_potentials_against_the_elements_eV": {"B": -1.32, "N": -1.32, "Ba": 0.0}, "cells": [{"contact_face": "(110)", "contact_strains_percent": [0.9, 0.9], "area_angstrom2": 36.9, "formula": "B64Ba10N64", "electron_barrier_eV": 1.53, "hole_barrier_eV": 4.25, "interface_energy_J_per_m2": 2.51, "k_mesh": [6, 4, 1], "largest_force_eV_per_angstrom": 0.223, "relaxation_settled": true, "thickest_mixed_layer_angstrom": 0.0, "contact_atoms": 10, "contact_atoms_over_3.6_angstrom_from_the_semiconductors": 6, "structure_from_the_learned_potential": {"lattice_angstrom": [[5.11, 0.0, 0.0], [0.0, 7.227, 0.0], [1.255, -1.867, 37.925]], "species": ["Ba", "Ba", "N", "N", "N", "N", "B", "B", "B", "B", "N", "N", "N", "N", "B", "B", "B", "B", "N", "N", "N", "N", "B", "B", "B", "B", "N", "N", "N", "N", "B", "B", "B", "B", "N", "N", "N", "N", "B", "B", "B", "B", "N", "N", "N", "N", "B", "B", "B", "B", "N", "N", "N", "N", "B", "B", "B", "B", "N", "N", "N", "N", "B", "B", "B", "B", "N", "N", "N", "N", "B", "B", "B", "B", "N", "N", "N", "N", "B", "B", "B", "B", "N", "N", "N", "N", "B", "B", "B", "B", "B", "B", "B", "B", "N", "N", "N", "N", "B", "B", "B", "B", "N", "N", "N", "N", "B", "B", "B", "B", "N", "N", "N", "N", "B", "B", "B", "B", "N", "N", "N", "N", "B", "B", "B", "B", "N", "N", "N", "N", "Ba", "Ba", "Ba", "Ba", "Ba", "Ba", "Ba", "Ba"], "cartesian_positions_angstrom": [[3.835, 6.972, -12.116], [1.281, 3.356, -12.116], [2.567, 6.206, -9.629], [5.099, 6.206, -9.629], [2.545, 2.592, -9.629], [0.014, 2.592, -9.629], [1.278, 5.551, -9.36], [3.834, 1.939, -9.36], [3.834, 5.542, -9.322], [1.279, 1.927, -9.322], [3.833, 0.845, -8.345], [1.278, 4.457, -8.345], [3.833, 4.446, -8.334], [1.279, 0.832, -8.334], [5.107, 7.194, -8.299], [0.004, 3.58, -8.297], [2.56, 7.193, -8.297], [2.553, 3.58, -8.298], [0.003, 2.683, -7.031], [-0.001, 6.296, -7.033], [2.553, 2.682, -7.033], [2.556, 6.296, -7.031], [3.834, 1.794, -6.985], [1.278, 5.406, -6.984], [1.278, 1.789, -6.973], [3.833, 5.404, -6.974], [3.833, 0.89, -5.753], [1.278, 4.502, -5.752], [3.832, 4.499, -5.748], [1.278, 0.884, -5.747], [2.555, 3.602, -5.728], [-0.001, -0.011, -5.728], [2.558, -0.01, -5.727], [0.001, 3.604, -5.728], [-0.0, 6.316, -4.474], [2.555, 6.316, -4.474], [2.554, 2.702, -4.474], [0.0, 2.703, -4.474], [3.833, 1.804, -4.456], [3.833, 5.417, -4.454], [1.278, 1.803, -4.454], [1.278, 5.417, -4.456], [3.832, 4.517, -3.194], [3.832, 0.903, -3.194], [1.278, 4.517, -3.194], [1.278, 0.903, -3.194], [0.0, 0.0, -3.194], [0.0, 3.613, -3.194], [2.555, 0.0, -3.194], [2.555, 3.613, -3.194], [0.0, 6.323, -1.916], [0.0, 2.71, -1.916], [2.555, 6.323, -1.916], [2.555, 2.71, -1.916], [1.278, 1.807, -1.916], [1.278, 5.42, -1.916], [3.832, 1.807, -1.916], [3.832, 5.42, -1.916], [1.278, 0.903, -0.639], [1.278, 4.517, -0.639], [3.832, 0.903, -0.639], [3.832, 4.517, -0.639], [2.555, 3.613, -0.639], [2.555, 7.227, -0.639], [5.11, 3.613, -0.639], [5.11, 7.227, -0.639], [2.555, 2.71, 0.639], [2.555, 6.323, 0.639], [0.0, 2.71, 0.639], [0.0, 6.323, 0.639], [3.832, 5.42, 0.639], [3.832, 1.807, 0.639], [1.278, 5.42, 0.639], [1.278, 1.807, 0.639], [3.832, 4.517, 1.916], [3.832, 0.903, 1.916], [1.278, 4.517, 1.916], [1.278, 0.903, 1.916], [0.0, 0.0, 1.916], [0.0, 3.613, 1.916], [2.555, 0.0, 1.916], [2.555, 3.613, 1.916], [0.0, 6.323, 3.194], [0.0, 2.71, 3.194], [2.555, 6.323, 3.194], [2.555, 2.71, 3.194], [1.278, 1.807, 3.194], [1.278, 5.42, 3.194], [3.832, 1.807, 3.194], [3.832, 5.42, 3.194], [2.554, 3.612, 4.455], [-0.0, -0.0, 4.454], [2.555, -0.0, 4.452], [5.109, 3.613, 4.454], [1.276, 0.899, 4.475], [3.831, 0.899, 4.475], [3.83, 4.512, 4.475], [1.276, 4.511, 4.474], [3.831, 1.8, 5.729], [1.277, 1.801, 5.729], [3.834, 5.415, 5.728], [1.275, 5.413, 5.728], [2.554, 2.698, 5.752], [5.109, 6.314, 5.75], [5.108, 2.698, 5.749], [2.553, 6.308, 5.745], [2.555, -0.012, 6.97], [5.11, 3.605, 6.973], [5.109, -0.006, 6.981], [2.556, 3.605, 6.982], [3.828, 0.881, 7.032], [3.834, 4.496, 7.031], [1.28, 0.88, 7.032], [1.277, 4.495, 7.032], [3.827, 1.782, 8.297], [3.834, 5.396, 8.297], [1.278, 1.781, 8.297], [1.27, 5.395, 8.298], [2.552, 6.258, 8.332], [5.108, 2.645, 8.332], [2.552, 2.657, 8.342], [5.107, 6.273, 8.341], [2.553, 0.125, 9.321], [0.001, 3.739, 9.321], [2.556, 3.749, 9.36], [5.108, 0.138, 9.358], [3.845, 4.405, 9.625], [3.818, 0.793, 9.625], [1.266, 4.405, 9.626], [1.288, 0.792, 9.624], [5.106, 5.164, 12.118], [2.548, 1.547, 12.12], [2.539, 5.142, 15.465], [-0.017, 1.53, 15.467], [-0.018, 5.165, 18.978], [2.537, 1.552, 18.98], [2.535, 5.118, 22.486], [-0.019, 1.505, 22.487]]}, "structure_relaxed_in_r2scan": {"lattice_angstrom": [[5.11, 0.0, 0.0], [0.0, 7.227, 0.0], [1.335, -2.047, 38.46]], "species": ["Ba", "Ba", "N", "N", "N", "N", "B", "B", "B", "B", "N", "N", "N", "N", "B", "B", "B", "B", "N", "N", "N", "N", "B", "B", "B", "B", "N", "N", "N", "N", "B", "B", "B", "B", "N", "N", "N", "N", "B", "B", "B", "B", "N", "N", "N", "N", "B", "B", "B", "B", "N", "N", "N", "N", "B", "B", "B", "B", "N", "N", "N", "N", "B", "B", "B", "B", "N", "N", "N", "N", "B", "B", "B", "B", "N", "N", "N", "N", "B", "B", "B", "B", "N", "N", "N", "N", "B", "B", "B", "B", "B", "B", "B", "B", "N", "N", "N", "N", "B", "B", "B", "B", "N", "N", "N", "N", "B", "B", "B", "B", "N", "N", "N", "N", "B", "B", "B", "B", "N", "N", "N", "N", "B", "B", "B", "B", "N", "N", "N", "N", "Ba", "Ba", "Ba", "Ba", "Ba", "Ba", "Ba", "Ba"], "cartesian_positions_angstrom": [[3.833, 7.07, -12.041], [1.285, 3.466, -12.042], [2.569, 6.265, -9.585], [5.095, 6.265, -9.585], [2.546, 2.654, -9.59], [0.018, 2.654, -9.59], [1.277, 5.59, -9.402], [3.837, 1.978, -9.406], [3.832, 5.574, -9.339], [1.282, 1.964, -9.343], [3.836, 0.89, -8.326], [1.278, 4.503, -8.322], [3.832, 4.48, -8.313], [1.28, 0.871, -8.316], [5.106, 7.22, -8.337], [0.008, 3.604, -8.339], [2.565, 7.221, -8.338], [2.547, 3.604, -8.338], [0.001, 2.701, -7.019], [-0.002, 6.313, -7.019], [2.557, 2.702, -7.017], [2.557, 6.313, -7.021], [3.834, 1.801, -7.018], [1.278, 5.417, -7.016], [1.279, 1.801, -7.008], [3.832, 5.411, -7.007], [3.833, 0.895, -5.744], [1.276, 4.51, -5.744], [3.833, 4.504, -5.744], [1.279, 0.894, -5.745], [2.552, 3.606, -5.746], [0.0, -0.007, -5.75], [2.557, -0.008, -5.751], [0.002, 3.604, -5.747], [-0.0, 6.321, -4.467], [2.558, 6.321, -4.467], [2.555, 2.706, -4.465], [0.001, 2.705, -4.465], [3.833, 1.805, -4.471], [3.834, 5.416, -4.471], [1.278, 1.803, -4.471], [1.279, 5.42, -4.47], [3.832, 4.517, -3.194], [3.832, 0.903, -3.194], [1.278, 4.517, -3.194], [1.278, 0.903, -3.194], [0.0, 0.0, -3.194], [0.0, 3.613, -3.194], [2.555, 0.0, -3.194], [2.555, 3.613, -3.194], [0.0, 6.323, -1.916], [0.0, 2.71, -1.916], [2.555, 6.323, -1.916], [2.555, 2.71, -1.916], [1.278, 1.807, -1.916], [1.278, 5.42, -1.916], [3.832, 1.807, -1.916], [3.832, 5.42, -1.916], [1.278, 0.903, -0.639], [1.278, 4.517, -0.639], [3.832, 0.903, -0.639], [3.832, 4.517, -0.639], [2.555, 3.613, -0.639], [2.555, 7.227, -0.639], [5.11, 3.613, -0.639], [5.11, 7.227, -0.639], [2.555, 2.71, 0.639], [2.555, 6.323, 0.639], [0.0, 2.71, 0.639], [0.0, 6.323, 0.639], [3.832, 5.42, 0.639], [3.832, 1.807, 0.639], [1.278, 5.42, 0.639], [1.278, 1.807, 0.639], [3.832, 4.517, 1.916], [3.832, 0.903, 1.916], [1.278, 4.517, 1.916], [1.278, 0.903, 1.916], [0.0, 0.0, 1.916], [0.0, 3.613, 1.916], [2.555, 0.0, 1.916], [2.555, 3.613, 1.916], [0.0, 6.323, 3.194], [0.0, 2.71, 3.194], [2.555, 6.323, 3.194], [2.555, 2.71, 3.194], [1.278, 1.807, 3.194], [1.278, 5.42, 3.194], [3.832, 1.807, 3.194], [3.832, 5.42, 3.194], [2.558, 3.614, 4.469], [0.002, -0.001, 4.47], [2.556, -0.002, 4.469], [5.114, 3.611, 4.47], [1.279, 0.901, 4.467], [3.834, 0.901, 4.468], [3.837, 4.514, 4.468], [1.28, 4.516, 4.468], [3.833, 1.802, 5.748], [1.283, 1.802, 5.748], [3.834, 5.415, 5.748], [1.28, 5.416, 5.748], [2.558, 2.708, 5.746], [5.112, 6.318, 5.746], [5.113, 2.702, 5.745], [2.558, 6.319, 5.745], [2.555, 0.001, 7.007], [5.111, 3.611, 7.006], [5.111, -0.001, 7.017], [2.555, 3.616, 7.017], [3.834, 0.9, 7.02], [3.835, 4.513, 7.021], [1.277, 0.9, 7.02], [1.276, 4.514, 7.021], [3.826, 1.806, 8.338], [3.841, 5.421, 8.338], [1.288, 1.807, 8.338], [1.273, 5.422, 8.338], [2.557, 6.299, 8.315], [5.112, 2.683, 8.314], [2.558, 2.705, 8.325], [5.112, 6.317, 8.327], [2.555, 0.166, 9.34], [-0.0, 3.777, 9.338], [2.555, 3.792, 9.407], [5.11, 0.178, 9.407], [3.847, 4.467, 9.587], [3.819, 0.854, 9.589], [1.263, 4.467, 9.587], [1.292, 0.855, 9.589], [5.105, 5.241, 12.051], [2.552, 1.631, 12.052], [2.573, 5.309, 15.7], [-0.047, 1.718, 15.643], [-0.029, 5.224, 19.336], [2.518, 1.604, 19.216], [2.493, 5.225, 22.783], [0.018, 1.61, 22.725]]}}, {"contact_face": "(110)", "contact_strains_percent": [0.9, 0.9], "area_angstrom2": 55.4, "formula": "B96Ba15N96", "electron_barrier_eV": 1.78, "hole_barrier_eV": 4.0, "interface_energy_J_per_m2": 2.54, "k_mesh": [6, 2, 1], "largest_force_eV_per_angstrom": 0.24, "relaxation_settled": false, "thickest_mixed_layer_angstrom": 0.0, "contact_atoms": 15, "contact_atoms_over_3.6_angstrom_from_the_semiconductors": 9, "structure_from_the_learned_potential": {"lattice_angstrom": [[2.555, 3.613, 0.0], [-10.22, 7.227, 0.0], [4.646, -4.22, 38.519]], "species": ["Ba", "Ba", "Ba", "N", "N", "N", "N", "N", "N", "B", "B", "B", "B", "B", "B", "N", "N", "N", "N", "N", "N", "B", "B", "B", "B", "B", "B", "N", "N", "N", "N", "N", "N", "B", "B", "B", "B", "B", "B", "N", "N", "N", "N", "N", "N", "B", "B", "B", "B", "B", "B", "N", "N", "N", "N", "N", "N", "B", "B", "B", "B", "B", "B", "N", "N", "N", "N", "N", "N", "B", "B", "B", "B", "B", "B", "N", "N", "N", "N", "N", "N", "B", "B", "B", "B", "B", "B", "N", "N", "N", "N", "N", "N", "B", "B", "B", "B", "B", "B", "N", "N", "N", "N", "N", "N", "B", "B", "B", "B", "B", "B", "N", "N", "N", "N", "N", "N", "B", "B", "B", "B", "B", "B", "N", "N", "N", "N", "N", "N", "B", "B", "B", "B", "B", "B", "B", "B", "B", "B", "B", "B", "N", "N", "N", "N", "N", "N", "B", "B", "B", "B", "B", "B", "N", "N", "N", "N", "N", "N", "B", "B", "B", "B", "B", "B", "N", "N", "N", "N", "N", "N", "B", "B", "B", "B", "B", "B", "N", "N", "N", "N", "N", "N", "B", "B", "B", "B", "B", "B", "N", "N", "N", "N", "N", "N", "Ba", "Ba", "Ba", "Ba", "Ba", "Ba", "Ba", "Ba", "Ba", "Ba", "Ba", "Ba"], "cartesian_positions_angstrom": [[-4.154, 3.093, -12.183], [-6.362, 6.965, -12.194], [-0.85, 0.18, -12.002], [0.011, 2.59, -9.64], [-7.647, 6.207, -9.628], [-2.567, 2.589, -9.63], [-5.119, 6.21, -9.628], [-7.669, 9.824, -9.623], [-2.543, 6.211, -9.612], [-3.833, 5.549, -9.36], [-6.379, 9.167, -9.356], [-1.278, 1.945, -9.349], [1.279, 1.925, -9.337], [-6.382, 5.543, -9.326], [-1.274, 5.54, -9.318], [1.279, 4.456, -8.345], [-6.384, 8.072, -8.342], [-3.832, 4.459, -8.342], [-8.939, 8.061, -8.334], [-1.278, 4.442, -8.334], [-3.829, 8.061, -8.332], [0.004, 3.581, -8.3], [-2.561, 3.581, -8.301], [-7.657, 7.196, -8.301], [-5.105, 3.581, -8.294], [-5.11, 7.196, -8.299], [2.556, 3.579, -8.295], [0.0, 2.685, -7.034], [-2.557, 2.685, -7.033], [-7.661, 6.299, -7.033], [-2.552, 6.298, -7.03], [-5.108, 6.298, -7.032], [-7.666, 9.913, -7.031], [-1.278, 1.795, -6.98], [-3.829, 5.406, -6.982], [-6.386, 9.022, -6.983], [1.278, 1.792, -6.979], [-6.385, 5.406, -6.975], [-1.277, 5.405, -6.973], [-1.278, 0.889, -5.75], [-6.387, 8.115, -5.752], [-3.832, 4.502, -5.75], [-8.941, 8.115, -5.749], [-1.278, 4.5, -5.748], [-6.386, 4.5, -5.747], [0.001, 3.605, -5.728], [-7.663, 7.217, -5.73], [-5.108, 3.604, -5.728], [-2.555, 3.605, -5.729], [0.001, -0.008, -5.728], [-5.109, 7.217, -5.728], [-0.0, 2.703, -4.476], [-7.665, 6.316, -4.475], [-2.554, 6.317, -4.474], [-2.556, 2.704, -4.476], [-5.109, 6.315, -4.474], [-7.666, 9.931, -4.475], [-1.277, 1.805, -4.454], [-6.388, 9.031, -4.456], [-3.83, 5.418, -4.455], [-1.276, 5.417, -4.454], [1.278, 1.805, -4.455], [-6.386, 5.418, -4.454], [-6.387, 8.13, -3.194], [-3.832, 4.517, -3.194], [-6.387, 4.517, -3.194], [-1.278, 4.517, -3.194], [-8.942, 8.13, -3.194], [-1.278, 0.903, -3.194], [-7.665, 7.227, -3.194], [-5.11, 3.613, -3.194], [-5.11, 7.227, -3.194], [-2.555, 3.613, -3.194], [-10.22, 7.227, -3.194], [0.0, 3.613, -3.194], [-7.665, 6.323, -1.916], [-2.555, 6.323, -1.916], [-5.11, 6.323, -1.916], [-2.555, 2.71, -1.916], [-7.665, 9.936, -1.916], [0.0, 2.71, -1.916], [-6.387, 9.033, -1.916], [-3.832, 5.42, -1.916], [-6.387, 5.42, -1.916], [-1.278, 5.42, -1.916], [1.278, 1.807, -1.916], [-1.278, 1.807, -1.916], [-6.387, 8.13, -0.639], [-3.832, 4.517, -0.639], [-6.387, 4.517, -0.639], [-1.278, 4.517, -0.639], [-8.942, 8.13, -0.639], [-1.278, 0.903, -0.639], [-7.665, 7.227, -0.639], [-5.11, 3.613, -0.639], [-5.11, 7.227, -0.639], [-2.555, 3.613, -0.639], [0.0, 0.0, -0.639], [0.0, 3.613, -0.639], [-7.665, 6.323, 0.639], [-2.555, 6.323, 0.639], [-5.11, 6.323, 0.639], [-2.555, 2.71, 0.639], [-7.665, 9.936, 0.639], [0.0, 2.71, 0.639], [-6.387, 9.033, 0.639], [-3.832, 5.42, 0.639], [-6.387, 5.42, 0.639], [-1.278, 5.42, 0.639], [-8.942, 9.033, 0.639], [-1.278, 1.807, 0.639], [-6.387, 8.13, 1.916], [-3.832, 4.517, 1.916], [-6.387, 4.517, 1.916], [-1.278, 4.517, 1.916], [-8.942, 8.13, 1.916], [-1.278, 0.903, 1.916], [-7.665, 7.227, 1.916], [-5.11, 3.613, 1.916], [-5.11, 7.227, 1.916], [-2.555, 3.613, 1.916], [-10.22, 7.227, 1.916], [0.0, 3.613, 1.916], [-7.665, 6.323, 3.194], [-2.555, 6.323, 3.194], [-5.11, 6.323, 3.194], [-2.555, 2.71, 3.194], [-7.665, 9.936, 3.194], [0.0, 2.71, 3.194], [-6.387, 9.033, 3.194], [-3.832, 5.42, 3.194], [-6.387, 5.42, 3.194], [-1.278, 5.42, 3.194], [1.278, 1.807, 3.194], [-1.278, 1.807, 3.194], [-7.665, 7.224, 4.455], [-5.112, 3.611, 4.454], [-5.109, 7.224, 4.456], [-2.554, 3.613, 4.454], [0.001, 3.613, 4.454], [0.001, -0.002, 4.457], [-8.943, 8.123, 4.474], [-6.389, 4.511, 4.474], [-1.278, 0.898, 4.475], [-3.834, 4.508, 4.472], [-6.388, 8.122, 4.473], [-1.277, 4.511, 4.475], [-3.834, 5.41, 5.726], [-6.387, 9.024, 5.728], [-6.386, 5.41, 5.729], [-1.276, 1.8, 5.729], [1.279, 1.797, 5.731], [-1.277, 5.412, 5.729], [-2.557, 6.306, 5.746], [-7.665, 9.922, 5.751], [-5.11, 6.308, 5.749], [-7.664, 6.307, 5.747], [0.002, 2.696, 5.746], [-2.556, 2.696, 5.748], [-5.112, 3.6, 6.969], [0.002, -0.009, 6.981], [-5.111, 7.216, 6.979], [-7.664, 7.215, 6.974], [-2.557, 3.603, 6.977], [0.001, 3.601, 6.975], [-3.832, 8.105, 7.03], [-1.279, 0.88, 7.029], [-6.389, 8.108, 7.032], [-3.837, 4.492, 7.03], [-8.94, 8.106, 7.034], [-1.278, 4.492, 7.033], [-6.382, 5.394, 8.292], [-1.278, 1.778, 8.291], [-3.839, 5.391, 8.297], [-6.39, 9.009, 8.297], [-1.276, 5.391, 8.297], [-8.937, 9.01, 8.298], [-2.558, 6.25, 8.33], [-5.108, 6.269, 8.337], [-7.663, 6.258, 8.332], [-2.556, 2.652, 8.342], [0.0, 2.646, 8.334], [-7.663, 9.885, 8.341], [-5.108, 3.733, 9.313], [-7.662, 7.355, 9.323], [-2.558, 3.754, 9.346], [-0.0, 3.736, 9.335], [-5.11, 7.36, 9.356], [0.007, 0.139, 9.356], [-3.819, 8.02, 9.608], [-3.847, 4.398, 9.623], [-6.398, 8.02, 9.621], [1.271, 4.41, 9.618], [-1.269, 4.401, 9.634], [-8.926, 8.022, 9.623], [-2.128, 1.965, 12.011], [-7.644, 8.777, 12.183], [-5.399, 4.921, 12.167], [-2.481, 5.191, 15.54], [1.936, 4.189, 15.812], [-6.98, 6.138, 15.824], [-1.673, 2.864, 19.269], [-7.638, 8.729, 19.253], [-3.385, 7.576, 19.275], [1.526, 3.784, 22.667], [-6.759, 6.384, 22.988], [-2.356, 5.401, 22.748]]}, "structure_relaxed_in_r2scan": {"lattice_angstrom": [[2.555, 3.613, 0.0], [-10.22, 7.227, 0.0], [5.061, -4.029, 38.724]], "species": ["Ba", "Ba", "Ba", "N", "N", "N", "N", "N", "N", "B", "B", "B", "B", "B", "B", "N", "N", "N", "N", "N", "N", "B", "B", "B", "B", "B", "B", "N", "N", "N", "N", "N", "N", "B", "B", "B", "B", "B", "B", "N", "N", "N", "N", "N", "N", "B", "B", "B", "B", "B", "B", "N", "N", "N", "N", "N", "N", "B", "B", "B", "B", "B", "B", "N", "N", "N", "N", "N", "N", "B", "B", "B", "B", "B", "B", "N", "N", "N", "N", "N", "N", "B", "B", "B", "B", "B", "B", "N", "N", "N", "N", "N", "N", "B", "B", "B", "B", "B", "B", "N", "N", "N", "N", "N", "N", "B", "B", "B", "B", "B", "B", "N", "N", "N", "N", "N", "N", "B", "B", "B", "B", "B", "B", "N", "N", "N", "N", "N", "N", "B", "B", "B", "B", "B", "B", "B", "B", "B", "B", "B", "B", "N", "N", "N", "N", "N", "N", "B", "B", "B", "B", "B", "B", "N", "N", "N", "N", "N", "N", "B", "B", "B", "B", "B", "B", "N", "N", "N", "N", "N", "N", "B", "B", "B", "B", "B", "B", "N", "N", "N", "N", "N", "N", "B", "B", "B", "B", "B", "B", "N", "N", "N", "N", "N", "N", "Ba", "Ba", "Ba", "Ba", "Ba", "Ba", "Ba", "Ba", "Ba", "Ba", "Ba", "Ba"], "cartesian_positions_angstrom": [[-4.026, 3.738, -11.932], [-6.464, 7.337, -11.941], [-0.952, 0.406, -11.831], [-0.001, 2.669, -9.608], [-7.654, 6.292, -9.576], [-2.576, 2.677, -9.591], [-5.116, 6.278, -9.591], [-7.658, 9.908, -9.58], [-2.539, 6.296, -9.57], [-3.829, 5.614, -9.388], [-6.383, 9.258, -9.346], [-1.28, 2.017, -9.366], [1.279, 1.928, -9.477], [-6.385, 5.563, -9.401], [-1.277, 5.601, -9.339], [1.275, 4.518, -8.316], [-6.382, 8.137, -8.32], [-3.832, 4.526, -8.307], [-8.94, 8.133, -8.319], [-1.277, 4.509, -8.313], [-3.832, 8.123, -8.314], [0.003, 3.614, -8.352], [-2.561, 3.633, -8.335], [-7.667, 7.253, -8.339], [-5.107, 3.634, -8.328], [-5.109, 7.236, -8.344], [2.561, 3.63, -8.34], [0.001, 2.714, -7.031], [-2.556, 2.716, -7.024], [-7.662, 6.334, -7.025], [-2.553, 6.331, -7.018], [-5.112, 6.331, -7.025], [-7.665, 9.946, -7.025], [-1.276, 1.813, -7.011], [-3.833, 5.434, -7.006], [-6.386, 9.05, -7.006], [1.279, 1.813, -7.025], [-6.389, 5.43, -7.011], [-1.276, 5.43, -7.001], [-1.278, 0.902, -5.745], [-6.387, 8.132, -5.746], [-3.831, 4.516, -5.742], [-8.942, 8.131, -5.748], [-1.277, 4.515, -5.744], [-6.388, 4.518, -5.745], [0.002, 3.61, -5.753], [-7.666, 7.228, -5.75], [-5.11, 3.615, -5.745], [-2.555, 3.612, -5.748], [0.001, 0.0, -5.751], [-5.111, 7.228, -5.749], [-0.0, 2.71, -4.47], [-7.665, 6.324, -4.469], [-2.554, 6.324, -4.468], [-2.555, 2.71, -4.469], [-5.11, 6.324, -4.47], [-7.665, 9.938, -4.469], [-1.277, 1.806, -4.47], [-6.388, 9.035, -4.469], [-3.832, 5.421, -4.468], [-1.277, 5.421, -4.467], [1.278, 1.807, -4.471], [-6.388, 5.422, -4.468], [-6.387, 8.13, -3.194], [-3.832, 4.517, -3.194], [-6.387, 4.517, -3.194], [-1.278, 4.517, -3.194], [-8.942, 8.13, -3.194], [-1.278, 0.903, -3.194], [-7.665, 7.227, -3.194], [-5.11, 3.613, -3.194], [-5.11, 7.227, -3.194], [-2.555, 3.613, -3.194], [-10.22, 7.227, -3.194], [0.0, 3.613, -3.194], [-7.665, 6.323, -1.916], [-2.555, 6.323, -1.916], [-5.11, 6.323, -1.916], [-2.555, 2.71, -1.916], [-7.665, 9.936, -1.916], [0.0, 2.71, -1.916], [-6.387, 9.033, -1.916], [-3.832, 5.42, -1.916], [-6.387, 5.42, -1.916], [-1.278, 5.42, -1.916], [1.278, 1.807, -1.916], [-1.278, 1.807, -1.916], [-6.387, 8.13, -0.639], [-3.832, 4.517, -0.639], [-6.387, 4.517, -0.639], [-1.278, 4.517, -0.639], [-8.942, 8.13, -0.639], [-1.278, 0.903, -0.639], [-7.665, 7.227, -0.639], [-5.11, 3.613, -0.639], [-5.11, 7.227, -0.639], [-2.555, 3.613, -0.639], [0.0, 0.0, -0.639], [0.0, 3.613, -0.639], [-7.665, 6.323, 0.639], [-2.555, 6.323, 0.639], [-5.11, 6.323, 0.639], [-2.555, 2.71, 0.639], [-7.665, 9.936, 0.639], [0.0, 2.71, 0.639], [-6.387, 9.033, 0.639], [-3.832, 5.42, 0.639], [-6.387, 5.42, 0.639], [-1.278, 5.42, 0.639], [-8.942, 9.033, 0.639], [-1.278, 1.807, 0.639], [-6.387, 8.13, 1.916], [-3.832, 4.517, 1.916], [-6.387, 4.517, 1.916], [-1.278, 4.517, 1.916], [-8.942, 8.13, 1.916], [-1.278, 0.903, 1.916], [-7.665, 7.227, 1.916], [-5.11, 3.613, 1.916], [-5.11, 7.227, 1.916], [-2.555, 3.613, 1.916], [-10.22, 7.227, 1.916], [0.0, 3.613, 1.916], [-7.665, 6.323, 3.194], [-2.555, 6.323, 3.194], [-5.11, 6.323, 3.194], [-2.555, 2.71, 3.194], [-7.665, 9.936, 3.194], [0.0, 2.71, 3.194], [-6.387, 9.033, 3.194], [-3.832, 5.42, 3.194], [-6.387, 5.42, 3.194], [-1.278, 5.42, 3.194], [1.278, 1.807, 3.194], [-1.278, 1.807, 3.194], [-7.665, 7.228, 4.468], [-5.11, 3.615, 4.467], [-5.11, 7.228, 4.468], [-2.553, 3.613, 4.47], [0.001, 3.614, 4.472], [-0.0, 0.002, 4.469], [-8.942, 8.131, 4.469], [-6.387, 4.518, 4.468], [-1.277, 0.905, 4.47], [-3.832, 4.515, 4.468], [-6.387, 8.13, 4.47], [-1.277, 4.516, 4.471], [-3.831, 5.419, 5.746], [-6.388, 9.035, 5.749], [-6.387, 5.422, 5.746], [-1.274, 1.807, 5.752], [1.278, 1.808, 5.75], [-1.274, 5.416, 5.753], [-2.553, 6.321, 5.742], [-7.664, 9.938, 5.745], [-5.108, 6.323, 5.742], [-7.665, 6.324, 5.745], [0.003, 2.712, 5.748], [-2.554, 2.709, 5.746], [-5.107, 3.623, 6.998], [0.002, 0.018, 7.006], [-5.109, 7.241, 7.005], [-7.665, 7.236, 7.01], [-2.551, 3.62, 7.011], [0.004, 3.62, 7.027], [-3.829, 8.138, 7.017], [-1.276, 0.913, 7.025], [-6.388, 8.137, 7.024], [-3.832, 4.523, 7.023], [-8.938, 8.14, 7.025], [-1.274, 4.521, 7.031], [-6.381, 5.441, 8.327], [-1.267, 1.825, 8.341], [-3.836, 5.441, 8.333], [-6.385, 9.043, 8.342], [-1.27, 5.421, 8.352], [-8.944, 9.061, 8.339], [-2.552, 6.316, 8.31], [-5.106, 6.333, 8.305], [-7.662, 6.315, 8.314], [-2.553, 2.713, 8.318], [0.005, 2.716, 8.32], [-7.658, 9.944, 8.319], [-5.106, 3.795, 9.334], [-7.66, 7.372, 9.396], [-2.552, 3.826, 9.366], [0.005, 3.729, 9.494], [-5.103, 7.419, 9.389], [0.006, 0.225, 9.345], [-3.812, 8.103, 9.57], [-3.85, 4.485, 9.588], [-6.391, 8.085, 9.59], [1.29, 4.492, 9.578], [-1.276, 4.48, 9.608], [-8.928, 8.098, 9.575], [-2.186, 2.203, 11.828], [-7.736, 9.145, 11.94], [-5.268, 5.538, 11.925], [-2.759, 5.431, 15.66], [1.43, 3.994, 15.75], [-7.348, 6.206, 15.781], [-1.932, 2.682, 19.324], [-7.886, 8.873, 19.348], [-3.589, 7.65, 19.432], [1.414, 3.908, 23.015], [-6.844, 6.662, 23.045], [-2.756, 5.071, 22.958]]}}], "notes_on_the_results": {"notes": ["the relaxation of cell 2 stopped before it had settled, so those values aren't a fully relaxed interface's"]}, "run_times": ["structure search with the learned potential PET-MAD, 2 runs (138 to 207 atoms): 1,095 to 1,124 s each on 16 vCPUs (AMD EPYC).", "r²SCAN relaxation in our DFT code, 2 runs (138 to 207 atoms): 252 to 814 s each on 16 vCPUs (AMD EPYC).", "r²SCAN single point in our DFT code (138 atoms): 522 s on 16 vCPUs (Intel Xeon).", "r²SCAN single point in our DFT code (207 atoms): 166 s on 16 vCPUs (AMD EPYC)."]}